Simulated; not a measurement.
{"formula": "Y4BiSb2As", "space_group": "P2/m", "property": "electric field gradients and quadrupole couplings", "method": {"name": "r²SCAN+rVV10", "program": "dft", "known_error": "In our tests on 74 crystals, 83 quadrupole couplings of various elements lay typically 10% from the measured ones, and within 25% four times in five, though small ones can be far off."}, "notes": ["The gradients are for atoms at rest. Vzz is the tensor's principal value of largest size. A coupling is the size of eQVzz/h, for the isotope's tabulated quadrupole moment Q (Stone, IAEA, INDC(NDS)-0833, 2021, and for Bi arXiv:2503.19488). A site's number counts its element's sites in the structure's order. The gradients are calculated with harder PAW data than usual, which can change the gradients at elements other than Bi by about a tenth.", "Spin–orbit coupling is left out, which can move the gradients at and beside Bi and Sb. In our tests it moved some heavy elements' by next to nothing, and Bi's in Bi₂Se₃ by over half."], "caution": "Some of these results are doubtful; see the notes after them.", "structure": {"cell": {"a": 7.487, "b": 4.32, "c": 7.507, "beta": 109.39}, "sites": [["Y", "2m", 0.2405, 0, 0.7373], ["Y", "2n", 0.2471, 0.5, 0.2593], ["Bi", "1a", 0, 0, 0], ["Sb", "1e", 0.5, 0.5, 0], ["Sb", "1g", 0.5, 0, 0.5], ["As", "1f", 0, 0.5, 0.5]], "relaxed_in": "r²SCAN+rVV10", "starting_structure": "a calculated one from the Alexandria database"}, "values": {"sites": {"Y1": {"Vzz_1e21_V_per_m2": -0.57, "asymmetry": 0.14}, "Y2": {"Vzz_1e21_V_per_m2": 0.55, "asymmetry": 0.07}, "Bi": {"Vzz_1e21_V_per_m2": -1.49, "asymmetry": 0.76, "Vzz_axis": "towards a neighbouring Y", "isotope": "209Bi", "quadrupole_coupling_size_MHz": 15.3, "highest_NQR_line_MHz": 2.42}, "Sb1": {"Vzz_1e21_V_per_m2": 0.88, "asymmetry": 0.01, "isotope": "121Sb", "quadrupole_coupling_size_MHz": 11.5, "highest_NQR_line_MHz": 3.45}, "Sb2": {"Vzz_1e21_V_per_m2": -0.91, "asymmetry": 0.22, "isotope": "121Sb", "quadrupole_coupling_size_MHz": 12.0, "highest_NQR_line_MHz": 3.57}, "As": {"Vzz_1e21_V_per_m2": -0.66, "asymmetry": 0.59, "isotope": "75As", "quadrupole_coupling_size_MHz": 4.94, "highest_NQR_line_MHz": 2.61}}}, "ground_state": {"method": "r²SCAN+rVV10", "program": "dft", "energy_above_hull_meV_per_atom": 33, "magnetic_order": "none"}, "notes_on_the_results": {"notes": ["At Bi, a coarser mesh of k-points changes the gradient by 14%.", "By Löwdin's projections, Bi's p orbital along the axis of Vzz holds 1.32 electrons, and the two across it 1.31 each on average. These counts move charge from anions to cations, so they compare only between sites with like neighbours, and to about 0.03 electron. In our tests an imbalance of under 0.2 electron followed the gradient poorly.", "At Y1, Y2, Sb1, Sb2 and As, a coarser mesh of k-points may change the gradient by up to a quarter, or by 0.04 × 10²¹ V/m² where it is small."]}, "run_times": {"this_property": ["r²SCAN+rVV10 single point with electric field gradients, 2 runs (8 atoms, 800 eV cutoff): 58 s (864 k-points) and 87 s (1,760 k-points) on 16 vCPUs (AMD EPYC).", "r²SCAN+rVV10 single point (8 atoms, 384 k-points): 13 s on 16 vCPUs (AMD EPYC).", "Together these used 42 vCPU-minutes."]}}